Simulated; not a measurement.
{"formula": "NiPd2Pt2", "space_group": "I4/mmm", "property": "vacancy", "of": {"defect": "Ni vacancy", "charge": 0}, "method": {"name": "r²SCAN supercell, relaxed in a fixed cell", "program": "dft", "known_error": "In 25 pure metals the vacancy's energy was 0.3 eV from the measured one on average and up to 1.1 eV off; no alloy or metallic compound was checked, and of magnetic compounds only two oxides, whose O vacancies were 0.3 and 0.9 eV too high."}, "notes": ["It is in a ferromagnetic supercell of 60 atoms that repeats every 9.9 Å.", "In the compound the chemical potential of Ni is at most its element's, and wherever it is lower, the vacancy costs less by as much.", "The values leave out spin–orbit coupling.", "The remaining notes are on the crystal's structure and ground state.", "r²SCAN can give a metal moments that are too large, or that the real one lacks, and can choose the wrong order."], "structure": {"cell": {"a": 2.737, "c": 19.079}, "sites": [["Ni", "2a", 0, 0, 0], ["Pd", "4e", 0, 0, 0.1972], ["Pt", "4e", 0, 0, 0.4093]], "relaxed_in": "r²SCAN", "starting_structure": "a guess, made by putting other elements into another crystal's structure, and relaxing or resizing it with learned potentials"}, "values": {"formation_energy_with_its_atom_put_in_its_element_eV": 1.39, "the_same_with_no_atom_moved_eV": 1.48, "element_as": "ferromagnetic fcc Ni (space group Fm-3m)", "change_of_net_moment_muB": -1.2}, "ground_state": {"method": "r²SCAN", "program": "dft", "energy_above_hull_meV_per_atom": 0, "magnetic_order": "ferromagnetic"}, "notes_on_the_results": {"notes": ["Relaxing moves the nearest atoms: 8 Pt by 0.04 Å inwards; 4 Ni by 0.03 Å inwards.", "A learned potential (PET-OMat) gave DFT its first guess, and found no other low minimum by pushing the atoms around this vacancy."]}, "run_times": {"this_property": ["The learned potential PET-OMat, relaxations of a supercell with a vacancy (59 atoms, 1 defect position): 32 s on 16 vCPUs (AMD EPYC).", "r²SCAN relaxation in a fixed cell, 2 runs (3×3×3 k-mesh, spin-polarised, 4 steps): 1.9 min (60 atoms) and 2.3 min (59 atoms) on 16 vCPUs (AMD EPYC).", "r²SCAN single point, 2 runs (5 atoms, spin-polarised): 34 s (324 k-points) and 2.5 min (2,160 k-points) on 4 vCPUs (AMD EPYC).", "r²SCAN single point, 2 runs (59 atoms, spin-polarised): 1.8 min (3×3×3 k-mesh) and 9.0 min (180 k-points) on 16 vCPUs (AMD EPYC).", "Together these used 4.3 vCPU-hours.", "Its runs, timed or not, include those on the perfect crystal, but not any shared ones behind its element's energy."]}}